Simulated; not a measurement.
{"formula": "CaLa2Ir", "space_group": "R-3m", "property": "optical response and colour of a metal", "method": {"name": "r²SCAN", "program": "dft", "known_error": "In our tests on 21 metals, its reflectance near 633 nm missed the measured one by 4 percentage points in the median, but by 19 to 28 in copper, TiN and AuAl₂, and in an earlier test by 38 in VN."}, "notes": ["The spectrum is that of independent particles, without local fields or spin–orbit coupling. The free electrons' damping isn't calculated, but taken as 0.1 eV. The transitions between bands are smeared by 0.1 eV, and their lifetimes, which would smooth peaks and dips, are left out.", "A reflectance is a flat surface's at normal incidence, and the colour is that of its mirror reflection in daylight. They and ε are means over polarisations. The film is free-standing and has that mean ε, and the sunlight is AM1.5G. The sphere is far smaller than the wavelength, and a value for a range is a mean over photon energy. The dip is the lowest clear local minimum from 390 to 750 nm, and its place is only rough.", "r²SCAN misplaces the f levels of La, so the transitions from or to them are unreliable.", "The lowest plasmon is taken as the first energy at which ε₁ rises through zero with an ε₂ under 2, or under 5 if that zero is sharp. The strongest peak of energy loss can lie far higher. Over 8 eV ε₁ often grazes zero, so the plasmon can be many eV wide, and another zero could have counted. Its energy hasn't been tested against measurement."], "caution": "The crystal's structure or ground state is in some doubt; see the notes after the results.", "values": {"unscreened_plasma_energy_of_free_electrons_eV": 3.17, "polarisation_of_plasmon_and_onset": "none, as they are those of the mean ε", "lowest_plasmon_eV": 10.24, "interband_onset_eV": null, "reflectance_percent": {"450 nm": 29, "550 nm": 37, "633 nm": 56, "650 nm": 58}, "permittivity_at_633_nm": {"ε1": -4.8, "ε2": 6.8}, "dip_in_reflectance": {"wavelength_nm": 440, "reflectance_percent": 29}, "interband_ε2": {"0.5 eV": 76, "0.75 eV": 42, "1 eV": 27, "1.25 eV": 21, "1.5 eV": 14, "2 eV": 6.3, "3 eV": 7.1, "5 eV": 5.7}, "plasmonic_quality_−ε1/ε2_at_633_nm": 0.7, "colour_CIELAB": {"L*": 69, "a*": 11, "b*": 13, "C*": 17}, "sunlight_absorbed_by_an_opaque_piece_percent": 44, "daylight_through_a_10_nm_film_percent": 54, "width_of_hyperbolic_range_eV": 0.0, "absorption_of_a_small_sphere_in_water_um2_per_um3": {"400 to 700 nm": 28, "700 to 1350 nm": 7.6}, "mean_interband_ε2_from_800_to_2500_nm": 33}, "structure": {"cell": {"a": 4.182, "c": 30.202}, "sites": [["Ca", "3a", 0, 0, 0], ["La", "6c", 0, 0, 0.2174], ["Ir", "3b", 0, 0, 0.5]], "relaxed_in": "r²SCAN", "starting_structure": "a calculated one from the Alexandria database"}, "ground_state": {"method": "r²SCAN", "program": "dft", "energy_above_hull_meV_per_atom": 35, "magnetic_order": "none"}, "notes_on_the_results": {"notes": ["The mean ε₁ first rises through zero at 2.39 eV, but with an ε₂ of 6.4 that is too damped to count as a plasmon. The lowest zero that is sharp, or has little loss, is the plasmon at 10.24 eV.", "Up to 8 eV, the mean ε₂ of the transitions between bands has local peaks of 10 at 3.4 eV and 3.7 at 6.6 eV. It is already over 1 at 0.3 eV, the lowest energy that is looked at, so no onset is given. A clear window, in which it stays under 1 just above the plasmon, is looked for only where the plasmon lies under 5 eV.", "Between 0.5 and 5 eV, a small sphere of it in water absorbs with its most prominent peak at 2.08 eV, where its cross-section for each volume is 37 μm² per μm³ and ε is −2.4 + 4.6i for the polarisation that absorbs most. By 5 eV that cross-section has risen further, to 90. The sphere's plasmon needs ε₁ near −3.5 and a small ε₂.", "From 3.41 eV to 3.98 eV, ε₁ is negative for one polarisation and positive for another, and that is the widest of several such stretches. But to count as hyperbolic it has to be larger in size than ε₂ in both, and no such range is 0.05 eV wide. Within that stretch it comes nearest at 3.60 eV, where ε is −2.1 + 9.1i across c and 3.8 + 10i along c.", "The remaining notes are on the crystal's structure and ground state.", "Another structure of this formula, one from Alexandria in space group R3m, lies 8 meV per atom below the crystal."]}, "run_times": {"this_property": ["r²SCAN single point with independent-particle optics (4 atoms, 512 k-points, 100 bands, k·p interpolation between the k-points): 64 s on 4 vCPUs (AMD EPYC)."]}}